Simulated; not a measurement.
{"formula": "Eu3Rh2B2N3", "space_group": "I4/mmm", "property": "electric field gradients and quadrupole couplings", "method": {"name": "r²SCAN", "program": "dft", "known_error": "In our tests on 74 crystals, none a known magnet or with a U, 83 quadrupole couplings lay typically 10% from the measured ones, but small ones can be far off, and in four salts with nearly degenerate d orbitals Fe's Mössbauer splittings were mostly 1.6 to 3 times too large."}, "notes": ["The gradients are for atoms at rest. Vzz is the tensor's principal value of largest size. A coupling is the size of eQVzz/h, for the isotope's tabulated quadrupole moment Q (Stone, IAEA, INDC(NDS)-0833, 2021). A site's number counts its element's sites in the structure's order.", "Spin–orbit coupling is left out, which can move the gradients at and beside Eu. In our tests it moved some heavy elements' by next to nothing, and Bi's in Bi₂Se₃ by over half.", "The gradients are those of the magnetic state, whose order, uneven filling of the orbitals or slight distortion can give a site a gradient or an asymmetry that the structure's symmetry forbids. Where it makes a site's atoms differ, the largest is given. An NQR line leaves out the hyperfine field of that order, which would split it.", "The remaining notes are on the crystal's structure and ground state.", "r²SCAN puts Eu's filled 4f levels too high, which narrows the gap of a compound of divalent Eu or closes it, and its volume can be 5% too small. It also binds trivalent Eu too weakly, by about 0.6 eV for each Eu atom beyond its usual error, in our test against measurement.", "r²SCAN can give a metal moments that are too large, or that the real one lacks, and can choose the wrong order."], "caution": "Some of these results are doubtful; see the notes after them.", "values": {"sites": {"Eu1": {"Vzz_1e21_V_per_m2": null}, "Eu2": {"Vzz_1e21_V_per_m2": null}, "Rh": {"Vzz_1e21_V_per_m2": 10.8, "asymmetry": 0.0}, "B": {"Vzz_1e21_V_per_m2": -1.93, "asymmetry": 0.0, "Vzz_axis": "along c (towards a neighbouring N)", "isotope": "11B", "quadrupole_coupling_size_MHz": 1.89, "highest_NQR_line_MHz": 0.947}, "N1": {"Vzz_1e21_V_per_m2": -2.01, "asymmetry": 0.0, "isotope": "14N", "quadrupole_coupling_size_MHz": 0.992, "highest_NQR_line_MHz": 0.744}, "N2": {"Vzz_1e21_V_per_m2": -1.82, "asymmetry": 0.0, "isotope": "14N", "quadrupole_coupling_size_MHz": 0.9, "highest_NQR_line_MHz": 0.675}}}, "structure": {"cell": {"a": 3.72, "c": 20.344}, "sites": [["Eu", "2a", 0, 0, 0], ["Eu", "4e", 0, 0, 0.379], ["Rh", "4d", 0, 0.5, 0.25], ["B", "4e", 0, 0, 0.1913], ["N", "2b", 0, 0, 0.5], ["N", "4e", 0, 0, 0.1215]], "relaxed_in": "r²SCAN", "starting_structure": "a calculated one, made by putting other elements into a structure from the Materials Project or the Crystallography Open Database and relaxing it with the learned potential PET-OMat"}, "ground_state": {"method": "r²SCAN", "program": "dft", "energy_above_hull_meV_per_atom": 12, "magnetic_order": "ferromagnetic"}, "notes_on_the_results": {"notes": ["In 10²¹ V/m², Vzz comes out as −6.79 (asymmetry 0.00) at Eu1 and −4.11 (asymmetry 0.00) at Eu2. That isn't given as a value, since the f shell isn't half full, and this calculation can't be relied on for which of its orbitals are filled.", "By Löwdin's projections, B's p orbital along the axis of Vzz holds 0.86 electrons, and the two across it 0.74 each on average. These counts move charge from anions to cations, so they compare only between sites with like neighbours, and to about 0.03 electron. In our tests an imbalance of under 0.2 electron followed the gradient poorly.", "At Rh, N1 and N2, a coarser mesh of k-points may change the gradient by up to a quarter, or by 0.04 × 10²¹ V/m² where it is small.", "The remaining notes are on the crystal's structure and ground state.", "Its Eu has a moment of about 6 μB, which marks it as trivalent, or nearly so. The real trivalent ion has no moment in its ground state, since its orbital moment, which is left out here, cancels its spin. r²SCAN also puts its one empty majority-spin 4f level at or just above the Fermi level, which closes any real gap or makes it far too narrow."]}, "run_times": {"this_property": ["r²SCAN single point with electric field gradients, 2 runs (10 atoms, spin-polarised): 3.8 min (1,600 k-points) and 6.7 min (3,125 k-points) on 16 vCPUs (Intel Xeon).", "r²SCAN single point (10 atoms, 784 k-points, spin-polarised): 8.3 min on 16 vCPUs (Intel Xeon).", "Together these used 5.0 vCPU-hours."]}}